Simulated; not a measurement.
{"formula": "Na2PtH6", "space_group": "Fm-3m", "property": "point defect", "of": {"defect": "Na vacancy"}, "method": {"name": "r²SCAN supercell at one k-point, searched from several starting structures in PBEsol, corrected for its size, and set against HSE06's band edges", "program": "VASP 6.6.1, with our DFT code for the band edges and the permittivity, and pydefect 0.10.1 for the correction", "known_error": "This sort of defect wasn't checked systematically, but donors' levels deeper than 0.1 eV were 0.4 eV from measured ones on average, and anion vacancies' 0.6 eV, and localised holes were up to 0.8 eV too deep; formation energies were 0.5 eV off for Schottky and Frenkel pairs, nearly all in halides, and a like calculation of neutral oxygen vacancies was 0.8 eV off."}, "notes": ["Charges from +1 to −1 were calculated, in a supercell of 72 atoms whose images lie 10.3 Å apart. There, at one mean-value k-point, away from Γ, VASP relaxed eight defect structures with PBEsol, and then, with r²SCAN, the best at each charge that the defect held. A relaxation stops, often at its first step in the second functional, once it is predicted to gain under 4 meV more in the first or 8 meV in the second, and that gain is counted. One that runs out of steps may have up to 50 meV left. The size correction (after Kumagai and Oba) uses a static permittivity of 6.6.", "The remaining notes are on the crystal's structure and ground state.", "The gap in r²SCAN is typically 20 to 30% too narrow, by our tests.", "With spin–orbit coupling a gap in r²SCAN is usually too narrow, so it needn't be nearer the real one than the gap without."], "caution": "Some of these results are doubtful; see the notes after them.", "values": {"host_band_gap_eV": 4.61, "stable_charges": [1, 0, -1], "further_charges_may_be_stable": true, "transition_levels": [{"charges": "+1/0", "above_valence_band_eV": null, "below_conduction_band_eV": null}, {"charges": "0/-1", "above_valence_band_eV": 2.03, "below_conduction_band_eV": 2.58, "kind": "hole localised at the defect"}], "formation_energy_with_fermi_level_at_valence_band_top_eV": {"+1": 1.29, "0": 2.99, "-1": 5.02}, "formation_energy_with_fermi_level_in_mid_gap_eV": 2.71, "growth_for_these_energies": {"chemical_potentials_from_elements_at_0_K_eV": {"Na": -0.6}, "in_equilibrium_with": ["solid Na₂PtH₄ from the Materials Project", "solid NaPt₂ from the Materials Project"]}, "opposite_growth": {"chemical_potentials_from_elements_at_0_K_eV": {"Na": -0.18}, "in_equilibrium_with": ["solid Na₂PtH₄ from the Materials Project", "solid NaH from the Materials Project"], "adds_to_formation_energy_eV": 0.42}, "unpaired_electrons": {"+1": 0, "0": 1, "-1": 0}, "capture_of_a_carrier": {"charge_before": 0, "captures": "electron", "zero_phonon_line_eV": 2.58, "relaxation_energy_eV": 2.38, "mean_phonon_energy_meV": 59, "huang_rhys_factor": 40.5, "classical_barrier_to_nonradiative_capture_eV": 0.0, "emission_peak_if_radiative_eV": null, "emission_width_at_300_K_eV": null}}, "structure": {"cell": {"a": 7.266}, "sites": [["Na", "8c", 0.25, 0.25, 0.25], ["Pt", "4a", 0, 0, 0], ["H", "24e", 0.2251, 0, 0]], "relaxed_in": "r²SCAN", "starting_structure": "a calculated one from the Materials Project"}, "ground_state": {"method": "r²SCAN", "program": "our DFT code", "energy_above_hull_meV_per_atom": 0, "magnetic_order": "none"}, "notes_on_the_results": {"notes": ["Aligned by the mean electrostatic potential, HSE06's valence-band top lies 0.38 eV below r²SCAN's, and its conduction-band bottom 0.27 eV above r²SCAN's, whose gap is 3.95 eV with the supercell's settings. These values leave out spin–orbit coupling, which narrows the ground state's gap by 0.15 eV. Unless it is said below, a deep level stays put while those edges move, so its depth changes by that edge's shift.", "The level (+1/0) isn't settled, since if the localised hole comes out too deep, it comes out too near the valence band. The crossing (+1/−1) doesn't depend on that, and lies 1.86 eV above the valence-band top. At the level (0/−1) the hole is localised on a single Pt (one with 6 H neighbours). Its energy is taken from the orbital that it empties, in the distorted cell with that orbital filled, since r²SCAN would spread it out, and moves with the valence-band top from r²SCAN to HSE06.", "At a charge of −1, its 12 nearest H (at first 2.58 Å away) move by under 0.05 Å on average. At a charge of +1, one H atom nearby moves 2.8 Å towards the site, and then has 1 H at 0.92 Å, while one other H atom moves 1.7 Å towards the site. At a charge of 0 the defect has the localised hole. 67% of its orbital is on one Pt, with 11% on one H nearby. The Pt's 6 bonds to H, of 1.64 Å, change by between −0.05 and +0.08 Å. The Pt moves 0.27 Å relative to those neighbours.", "By these energies the crystal can't form from H₂ at 1000 K and 1 bar (−0.71 eV for H), so the growth that needs the least of that gas is taken, whether or not it is the best.", "At a charge of 0 the defect can capture an electron from the conduction-band bottom, which frees 2.58 eV. The atoms then move, by 4.1 amu^½ Å in mass-weighted distance, and give 2.38 eV to phonons, so the emission peaks at 0.19 eV. Of that relaxation, 0.36 eV is the correction for the cell's size, mostly for the ions' polarisation beyond it. The motion and its forces are only those within the cell. By the forces that set off that motion, the phonons' mean energy is 59 meV, and so the Huang–Rhys factor is 41. That makes the band 0.88 eV wide at half its height in the cold, and 0.98 eV at 300 K. The two states' parabolas cross 0.00 eV up, which is the classical barrier to capture without light. Any error in HSE06's gap passes into these energies. Stiff modes rule the phonons' mean energy, so the Huang–Rhys factor is a lower bound. By these energies so much of what the capture frees goes to phonons that it would hardly give light, so its peak and width are only for information. In our tests in GaN, this method's emission peaks were 0.15 to 0.9 eV too low.", "At a charge of +1 at least one starting structure didn't settle, or rearranged the whole cell, and is left out.", "With the Fermi level at the valence-band top, Pt on Na's site and a distant vacancy of Pt together cost 3.5 eV less, so there this vacancy may turn into such a pair. By this method a hole also traps itself in the perfect crystal, by 1.07 eV, so no more than the rest of its depth binds it to the defect.", "These numbers aren't settled, and are only for information. Counted from the valence-band top, the runs put the level (+1/0) at 1.70 eV.", "The charge 0 is stable by only 0.16 eV, which is within this method's error, so it may not be stable at all. Only the nearest neighbours are listed, so longer bonds may be left out. In such a compound of Pt, HSE06's gap may be too wide as well as too narrow, and the levels' depths err with it. The edges' error also passes into the formation energies of charged states, and of those with a shallow or localised carrier."]}, "run_times": {"this_property": ["Our DFT code, r²SCAN single point (9 atoms, 5×5×5 k-mesh): 3 s on 4 vCPUs (Intel Xeon 6975P-C).", "Our DFT code, HSE06 single point with band energies (9 atoms, 4×4×4 k-mesh, bands at 1 k-point): 6 s on 16 vCPUs (Intel Xeon).", "Our DFT code, r²SCAN single point with band energies (9 atoms, 6×6×6 k-mesh, bands at 4 k-points): 5 s on 4 vCPUs (Intel Xeon).", "Our DFT code, r²SCAN DFPT Γ-point phonons, permittivity and Born charges with their ground state (9 atoms, 5×5×5 k-mesh, further k-points of its own for the field's response): 14 s on 4 vCPUs (Intel Xeon).", "pydefect, finite-size charge corrections, 15 runs: 2 to 3 s each on 4 vCPUs (AMD EPYC), summing to 39 s.", "Its runs, timed or not, include those on the perfect crystal, and any on an element, but not those behind its hull of competing phases."]}}